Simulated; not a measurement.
{"formula": "BaLuCuFeO5", "space_group": "P4mm", "property": "surface energy and band edges", "of": {"face": "(1 0 3)", "terminations": ["O, with Cu at 0.94 Å, half a plane of O at 1.07 Å and LuO at 1.20 Å beneath it as cut", "half a plane of O, with Ba at 0.70 Å, O at 0.91 Å and Fe at 1.54 Å beneath it as cut"]}, "method": {"name": "r²SCAN+U (U = 2.5 eV on Fe) on a slab, with HSE06 for the band edges that are marked so", "program": "dft", "known_error": "Magnets with a gap are untested, and on ten faces of other crystals ionisation energies were on average 0.8 eV too low in r²SCAN and 0.4 eV off in HSE06, and up to 1.7 and 1.1 too low. No slab in those tests had a U."}, "notes": ["The slab was started in the crystal's magnetic order, and no other was tried at the face.", "The band edges given are the crystal's own.", "The surface stress is rough: in our test on one face of a metal, it went from 0.8 to 1.9 N/m with the mesh and the thickness.", "The moments are sizes, for each element's outermost atoms, however deep those lie. Each is within a sphere whose radius is about 0.4 of its atom's shortest bond, so a change in that bond at the face changes the value by that alone.", "The cut isn't flat, but goes round some atoms.", "The slab's two sides differ, so its energy and stress are their means, and any pair of numbers is in the order of the terminations.", "With a U, the d or f electrons at a face may have several states, and no other was sought.", "The slab is bare and stoichiometric. A learned potential (PET-OMat) chose its cut and starting positions, from which r²SCAN+U relaxed it, with its middle held. A reconstruction may have been missed.", "The remaining notes are on the crystal's structure and ground state.", "r²SCAN binds monovalent Cu in oxides too weakly against divalent Cu and the metal, by about 0.1 eV for each Cu atom in our test against measurement. So it makes Cu₂O unstable against CuO and Cu, though the real one is stable.", "r²SCAN+U can choose the wrong magnetic order, or give one to a crystal that really has none."], "caution": "Some of these results are doubtful; see the notes after them.", "values": {"mean_surface_energy_J_per_m2": 1.03, "ionisation_energy_eV": [4.79, 4.81], "electron_affinity_eV": [4.33, 4.35], "ionisation_energy_hse06_eV": [6.46, 5.42], "electron_affinity_hse06_eV": [3.72, 2.68], "work_function_eV": [4.54, 4.56], "mean_tensile_surface_stress_averaged_over_directions_N_per_m": 1.2, "outer_atoms_move_out_from_slab_middle_A": [{"O": -0.45}, {"O": -0.12}], "moment_within_spheres_of_topmost_atoms_μB": [{"Cu": 0.35, "Fe": 3.67}, {"Cu": 0.35, "Fe": 3.68}], "their_moment_within_spheres_in_the_crystal_μB": [{"Cu": 0.5, "Fe": 3.72}, {"Cu": 0.5, "Fe": 3.72}]}, "structure": {"cell": {"a": 3.834, "c": 7.784}, "sites": [["Ba", "1a", 0, 0, 0], ["Lu", "1a", 0, 0, 0.4647], ["Cu", "1b", 0.5, 0.5, 0.26], ["Fe", "1b", 0.5, 0.5, 0.7043], ["O", "1b", 0.5, 0.5, 0.9424], ["O", "2c", 0.5, 0, 0.2809], ["O", "2c", 0.5, 0, 0.6346]], "relaxed_in": "r²SCAN+U (U = 2.5 eV on Fe)", "starting_structure": "a calculated one from the Materials Project", "slab": {"atoms": 144, "thickness_A": 17.2, "surface_cell": {"a": 7.67, "b": 13.89, "gamma": 90.0}}}, "ground_state": {"method": "r²SCAN+U", "program": "dft", "energy_above_hull_meV_per_atom": 2, "magnetic_order": "antiferromagnetic"}, "notes_on_the_results": {"notes": ["Those differ slightly, which adds to the error of any difference between the runs, and can by itself fail a check.", "The slab has no gap. That may be because its faces have states of their own or charge passes between them, but also because its d or f electrons have filled other orbitals than in the crystal, so all its values are doubtful.", "HSE06 was run on a mesh that is coarse for a slab with no gap, so its band edges are less sure.", "HSE06 changes the step in potential across the face by 0.6 eV, far more than usual, so its band edges are less sure.", "The surface stress isn't converged with thickness: a thinner slab gives 1.5 N/m.", "The cut breaks 16.9 Ba–O (2.75 to 2.91 Å), 5.6 Cu–O (1.92 to 2.47 Å), 3.8 Lu–O (2.33 to 2.39 Å) and 1.9 Fe–O (1.99 Å) bonds per nm², besides 5.6 Ba–O (3.43 Å) contacts, for the two new faces together.", "The remaining notes are on the crystal's structure and ground state.", "The crystal has moments on Cu, which has no U, and in our tests on such compounds the gap in r²SCAN+U was typically a third of HSE06's."]}, "run_times": {"this_property": ["The learned potential PET-OMat, first guess at the structure, which DFT may not use (18 atoms): 13 s on 4 vCPUs (AMD EPYC).", "The learned potential PET-OMat, screening and relaxations of candidate slabs, 8 runs: from 9 s (at most 96 atoms) to 4.1 min (at most 96 atoms, 9 faces) on 16 vCPUs, summing to 15 min.", "r²SCAN+U single point, 21 runs (spin-polarised): from 38 s (18 atoms, 192 k-points) to 22 min (90 atoms, 32 k-points, cell with vacuum) on 16 vCPUs, summing to 2.5 h.", "r²SCAN+U single point, 7 runs (spin-polarised, cell with vacuum): from 7.2 min (144 atoms, 32 k-points) to 65 min (162 atoms, 32 k-points) on 32 vCPUs, summing to 2.7 h.", "r²SCAN+U single point, 3 runs (18 atoms, spin-polarised): from 1.9 min (144 k-points) to 3.2 min (160 k-points) on 4 vCPUs (Intel Xeon), summing to 7.4 min.", "r²SCAN+U single point (90 atoms, 16 k-points, spin-polarised, cell with vacuum): 46 min on 16 vCPUs (Intel Xeon).", "r²SCAN+U single point (90 atoms, 64 k-points, spin-polarised, cell with vacuum): 2.3 h on 32 vCPUs (Intel Xeon).", "r²SCAN+U relaxation in a fixed cell, 2 runs (90 atoms, spin-polarised, cell with vacuum): 12 min (15 k-points, 6 steps) and 14 min (6 k-points, 7 steps) on 16 vCPUs (Intel Xeon).", "r²SCAN+U relaxation in a fixed cell (144 atoms, 15 k-points, spin-polarised, cell with vacuum, 7 steps): 21 min on 32 vCPUs (Intel Xeon).", "HSE06 single point with band energies (18 atoms, 32 k-points, bands at 2 k-points, spin-polarised): 55 s on 16 vCPUs (Intel Xeon).", "r²SCAN+U single point with band energies, 2 runs (18 atoms, bands at 1 k-point, spin-polarised): 9 s (32 k-points) and 19 s (147 k-points) on 4 vCPUs (AMD EPYC).", "HSE06 single point (90 atoms, 6 k-points, spin-polarised, cell with vacuum): 13 min on 32 vCPUs (Intel Xeon).", "Together these used 243 vCPU-hours.", "These runs were for 9 cuts of its faces together."]}}